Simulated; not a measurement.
{"formula": "TiTaMoCo", "space_group": "F-43m", "property": "optical response and colour of a metal", "method": {"name": "r²SCAN", "program": "dft", "known_error": "In our tests on 21 metals, its reflectance near 633 nm missed the measured one by 4 percentage points in the median, but by 19 to 28 in copper, TiN and AuAl₂, and in an earlier test by 38 in VN."}, "notes": ["The spectrum is that of independent particles, without local fields or spin–orbit coupling. The free electrons' damping isn't calculated, but taken as 0.1 eV. The transitions between bands are smeared by 0.1 eV, and their lifetimes, which would smooth peaks and dips, are left out.", "A reflectance is a flat surface's at normal incidence, and the colour is that of its mirror reflection in daylight. They and ε are means over polarisations. The film is free-standing and has that mean ε, and the sunlight is AM1.5G. The sphere is far smaller than the wavelength, and a value for a range is a mean over photon energy. The dip is the lowest clear local minimum from 390 to 750 nm, and its place is only rough.", "These are the figures of the magnetic order that is given, and can change much with that order. The plasma energy and colour can be far off if the moments are false. Its magnetic order, with its orbitals, has less symmetry than the structure, and so adds to any difference between polarisations. Domains, or warmth, would average that part out.", "The lowest plasmon is taken as the first energy at which ε₁ rises through zero with an ε₂ under 2, or under 5 if that zero is sharp. The strongest peak of energy loss can lie far higher. Over 8 eV ε₁ often grazes zero, so the plasmon can be many eV wide, and another zero could have counted. Its energy hasn't been tested against measurement.", "The remaining notes are on the crystal's structure and ground state.", "r²SCAN puts the magnetic metals Cr, Fe and Co too low in energy beside many of their compounds, so one that has been made can seem unstable, most of all where that element is among its competing phases.", "r²SCAN can give a metal moments that are too large, or that the real one lacks, and can choose the wrong order."], "structure": {"cell": {"a": 6.203}, "sites": [["Ti", "4a", 0, 0, 0], ["Ta", "4b", 0.5, 0.5, 0.5], ["Mo", "4c", 0.25, 0.25, 0.25], ["Co", "4d", 0.75, 0.75, 0.75]], "relaxed_in": "r²SCAN", "starting_structure": "a calculated one from the Alexandria database"}, "values": {"unscreened_plasma_energy_of_free_electrons_eV": 3.73, "least_unscreened_plasma_energy_over_polarisations_eV": 3.68, "lowest_plasmon_eV": 15.68, "interband_onset_eV": null, "reflectance_percent": {"450 nm": 62, "550 nm": 59, "633 nm": 57, "650 nm": 57}, "permittivity_at_633_nm": {"ε1": 9.5, "ε2": 31}, "dip_in_reflectance": {"wavelength_nm": 630, "reflectance_percent": 57}, "interband_ε2": {"0.5 eV": 42, "0.75 eV": 53, "1 eV": 59, "1.25 eV": 45, "1.5 eV": 36, "2 eV": 31, "3 eV": 26, "5 eV": 15}, "colour_CIELAB": {"L*": 81, "a*": -2, "b*": -3, "C*": 3}, "sunlight_absorbed_by_an_opaque_piece_percent": 38, "daylight_through_a_10_nm_film_percent": 12, "absorption_of_a_small_sphere_in_water_um2_per_um3": {"400 to 700 nm": 8.0, "700 to 1350 nm": 3.3}, "mean_interband_ε2_from_800_to_2500_nm": 49}, "ground_state": {"method": "r²SCAN", "program": "dft", "energy_above_hull_meV_per_atom": 94, "magnetic_order": "antiferromagnetic"}, "notes_on_the_results": {"notes": ["The free electrons' plasma energy is 3.73 eV (3.8 along c, 3.7 along b and 3.7 along a). The mean ε₁ first rises through zero at 0.45 eV, but with an ε₂ of 55 that is too damped to count as a plasmon. The lowest zero that is sharp, or has little loss, is the plasmon at 15.68 eV.", "Up to 8 eV, the mean ε₂ of the transitions between bands has local peaks of 59 at 1.0 eV and 38 at 2.4 eV. It is already over 1 at 0.3 eV, the lowest energy that is looked at, so no onset is given. A clear window, in which it stays under 1 just above the plasmon, is looked for only where the plasmon lies under 5 eV.", "The absorption of a small sphere of it in water has no strong, clear peak between 0.5 and 5 eV, but rises to 35 μm² per μm³ by 5 eV. The sphere's plasmon needs ε₁ near −3.5 and a small ε₂."]}, "run_times": {"this_property": ["r²SCAN single point with independent-particle optics (8 atoms, 720 k-points, 180-point k-mesh for the optics, 135 bands, k·p interpolation between the k-points, spin-polarised): 3.2 min on 4 vCPUs (Intel Xeon)."]}}